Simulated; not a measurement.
{"formula": "Ba2BiSbO6", "space_group": "R-3", "property": "point defect", "of": {"defect": "La on Ba's site"}, "method": {"name": "HSE06 supercell at one k-point, with the atoms held where r²SCAN left them after a search in PBEsol, and corrected for its size", "program": "VASP 6.6.1, with our DFT code for the band gap and the permittivities, and pydefect 0.10.1 for the correction"}, "notes": ["Charges from +1 to −1 were calculated, in a supercell of 60 atoms whose images lie 10.4 Å apart. There, at one mean-value k-point, away from Γ, VASP relaxed eleven defect structures with PBEsol, and then, with r²SCAN, the best at each charge that the defect held. A relaxation stops, often at its first step in the second functional, once it is predicted to gain under 4 meV more in the first or 8 meV in the second, and that gain is counted. One that runs out of steps may have up to 50 meV left. The size correction (after Kumagai and Oba) uses a static permittivity of 29 to 35 by axis.", "Where La has a partly filled d or f shell, its levels are less sure, since its structures and spins come from semilocal functionals, and a hybrid too can misplace such a shell.", "This La has its usual valence at a charge of +1, so at −1 the last electrons may be trapped on the host's atoms beside it. Only the nearest neighbours are listed, so longer bonds may be left out.", "In such a compound of Bi, HSE06's gap may be too wide as well as too narrow, and the levels' depths err with it.", "The remaining notes are on the crystal's structure and ground state.", "With spin–orbit coupling a gap in r²SCAN is usually too narrow, so it needn't be nearer the real one than the gap without."], "structure": {"cell": {"a": 6.08, "c": 14.73}, "sites": [["Ba", "6c", 0, 0, 0.251], ["Bi", "3a", 0, 0, 0], ["Sb", "3b", 0, 0, 0.5], ["O", "18f", 0.027, 0.4679, 0.2448]], "relaxed_in": "r²SCAN", "starting_structure": "a measured one from the Crystallography Open Database"}, "values": {"host_band_gap_eV": 2.87, "stable_charges": [1, -1], "transition_levels": [{"charges": "+1/-1", "above_valence_band_eV": 2.58, "below_conduction_band_eV": 0.28}]}, "ground_state": {"method": "r²SCAN", "program": "our DFT code", "energy_above_hull_meV_per_atom": 0, "magnetic_order": "none"}, "notes_on_the_results": {"notes": ["VASP then ran HSE06 on three of the defect's structures and on the perfect cell, with the atoms held. Those are the states that were stable in r²SCAN or might become so, with any other spin that lay lowest in PBEsol but that neither of the two could hold, and the hybrid hasn't tested any other charge. The valence-band top is the perfect cell's highest level, moved by r²SCAN's step from its k-point to the true top, and the gap of 2.9 eV is HSE06's by our DFT code. These values leave out spin–orbit coupling, which narrows the ground state's gap by 0.27 eV.", "As the Fermi level rises through the gap, the defect's charge goes from +1 to −1. (+1/−1) lies 2.58 eV above the valence-band top and 0.28 eV below the conduction-band bottom. It takes more than one electron at once (negative U), and there the charge 0 lies 0.28 eV higher by a hydrogen-like estimate.", "Counting from the valence-band top, the study from r²SCAN's energies, in the same gap, has (+1/−1) at 2.66 eV.", "At a charge of +1, it has 12 O at 2.51 to 3.36 Å, where Ba had 12 O at 2.77 to 3.32 Å. At a charge of −1, it has 9 O at 2.42 to 3.32 Å, where Ba had 12 O at 2.77 to 3.32 Å (of which 3 O are now 3.49 to 3.60 Å away), and lies 0.3 Å off the site.", "The remaining notes are on the crystal's structure and ground state.", "Without spin–orbit coupling, a wide gap in r²SCAN of an oxide of Bi is typically within about 10% of the measured edge of absorption."], "on_the_method": {"known_error": "Twenty donors' levels were 0.13 eV from measured ones on average, but the eight deeper than 0.1 eV were 0.3 off and the worst 1.2."}}, "run_times": {"this_property": ["Our DFT code, r²SCAN single point (10 atoms, 4×4×4 k-mesh): 6 s on 4 vCPUs (AMD EPYC).", "Our DFT code, HSE06 single point with band energies (10 atoms, 4×4×4 k-mesh, bands at 2 k-points): 34 s on 16 vCPUs (AMD EPYC).", "Our DFT code, r²SCAN single point with band energies (10 atoms, 5×5×5 k-mesh, bands at 4 k-points): 9 s on 4 vCPUs (AMD EPYC).", "Our DFT code, r²SCAN DFPT Γ-point phonons, permittivity and Born charges with their ground state (10 atoms, 4×4×4 k-mesh, further k-points of its own for the field's response): 26 s on 16 vCPUs (AMD EPYC).", "pydefect, finite-size charge corrections, 14 runs: 2 to 3 s each on 4 vCPUs (AMD EPYC), summing to 29 s.", "Its runs, timed or not, include those on the perfect crystal, and the semilocal search for the defect's structures."]}}